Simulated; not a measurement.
{"material": "amorphous Si₄₄H₃₃N₂₃ at 2.417 g/cm³", "family": "covalent amorphous films", "design": {"base": "Si", "second": "N", "second_percent": 23, "third": "H", "third_percent": 33, "fourth": null, "fourth_percent": 0, "packing": 101}, "nominal_atomic_percent": {"H": 33.0, "N": 23.0, "Si": 44.0}, "method": "One cell of this glass, which learned potentials quenched from the melt and DFT then relaxed. One cell's values scatter about the glass's. Springs hindered gas molecules from forming while it was hot, and where there is Si they also hinder any O from bonding to C or H. The density is an input. So fast a quench leaves far more dangling bonds than a real film has, and the composition may really crystallise or unmix. VASP then calculated the cells in r²SCAN+rVV10 at one k-point, without spin. A cell counts as relaxed if no force is over 0.15 eV/Å. A learned potential proposes how the ions follow a strain or a field, and directions in which it slides are pinned. That can leave one cell's modulus a fifth too high. The moduli are Voigt's averages, an upper bound. Neighbours are counted within 0.4 Å of the sum of their covalent radii but not across four-membered rings, and their means are over the atoms other than hydrogen. The mean bond length averages each kind of bond's median, and leaves out bonds to hydrogen. The formation energy is from the elements' crystals and molecules, whose runs had their own cutoff and k-meshes, with no correction. The electrons' responses are plain r²SCAN's. The spectrum is of independent electrons on a finer mesh, with the empty bands raised by HSE06's shift. The index is at 633 nm, from ε∞ in a finite field, with that spectrum's dispersion. A defect's absorption can pull a cell's index below √ε∞.", "check_against_measurements": {"summary": "Against measurements on deposited films, at their measured densities, this method's mean error, and its root-mean-square error in a change, were: Young's modulus 15% high and 31% (9 cases, and 4 with no value); index 31% high and 76% (10 cases, and 7 with no value); dielectric constant κ 4% low and 23% (13 cases, and 1 with no value). Over amorphous materials of all sorts, they were 1% high and 2% for 50 bond lengths, and 1% high and 13% for 53 coordination numbers. The index did no better than predicting no change. No formation energy or thermal conductivity was compared.", "properties": {"Young's modulus": {"bar": "missed, with an error in a change of 31%, against a bar of 22% and 143% for predicting no change", "least_change_taken_as_resolved": "37%"}, "dielectric constant κ": {"bar": "missed, with an error in a change of 23%, against a bar of 15% and 40% for predicting no change", "least_change_taken_as_resolved": "27%"}, "mean bond length": {"bar": "missed, with an error in a change of 2.7% among films, against a bar of 2% and 22% for predicting no change", "least_change_taken_as_resolved": "4%"}, "mean coordination number": {"bar": "missed, with an error in a change of 13% (15% among films), against a bar of 10% and 69% for predicting no change", "least_change_taken_as_resolved": "17%"}}, "failed": {"refractive index": "an error in a change of 76%, against a bar of 3.5% and 18% for predicting no change"}}, "atoms_in_the_cell": {"H": 44, "N": 30, "Si": 58}, "density_g_per_cm3": 2.417, "youngs_modulus_gpa": 122.183, "mean_coordination": 3.659, "mean_bond_length_angstrom": 1.958, "formation_energy_ev_per_atom": -0.305, "pressure_gpa": 5.027, "static_dielectric_constant": 10.74, "refractive_index": 2.676, "bulk_modulus_gpa": 90.88, "shear_modulus_gpa": 47.88, "electronic_dielectric_constant": 7.045, "hse06_gap_between_levels_at_gamma_ev": 1.034, "failures": [], "structure_from_the_learned_potential": {"cubic_cell_side_angstrom": 11.288, "positions_angstrom": {"H": [[4.527, 10.69, 7.501], [10.189, 5.796, 2.021], [1.879, 5.811, 7.707], [0.207, 6.889, 2.644], [4.909, 1.009, 5.919], [7.218, 6.382, 1.742], [8.123, 2.013, 10.663], [6.289, 3.253, 6.516], [7.332, 9.471, 1.211], [5.84, 7.713, 0.782], [8.122, 4.935, 2.927], [9.122, 7.562, 1.646], [7.736, 7.928, 11.098], [2.682, 2.38, 11.174], [0.021, 6.564, 4.997], [1.613, 7.368, 6.181], [1.983, 7.236, 4.172], [3.682, 5.987, 6.273], [5.183, 5.821, 8.255], [0.247, 7.171, 8.559], [3.507, 0.805, 9.393], [10.292, 2.641, 5.799], [4.376, 4.271, 9.08], [10.867, 8.693, 1.682], [5.284, 9.976, 0.968], [4.095, 0.64, 0.417], [6.535, 1.924, 3.988], [6.089, 5.164, 2.918], [1.206, 4.588, 4.193], [0.251, 2.787, 3.331], [2.481, 4.473, 10.064], [6.323, 1.487, 7.196], [10.435, 1.479, 11.102], [9.881, 0.668, 9.679], [7.237, 11.105, 6.828], [3.187, 5.358, 4.196], [4.797, 0.867, 2.323], [7.478, 9.102, 6.933], [5.824, 1.644, 11.265], [4.7, 4.315, 5.171], [9.641, 7.949, 6.623], [5.189, 10.36, 10.055], [6.182, 9.114, 5.15], [8.899, 0.718, 7.649]], "N": [[1.808, 6.91, 10.547], [7.264, 0.012, 4.273], [0.34, 9.001, 4.451], [6.411, 2.933, 3.949], [0.41, 9.357, 7.203], [2.635, 9.308, 0.318], [9.102, 1.877, 3.564], [2.22, 1.788, 2.308], [4.808, 8.115, 7.218], [7.082, 7.414, 8.776], [4.417, 3.373, 2.17], [4.158, 8.354, 2.545], [9.28, 9.47, 8.618], [9.599, 10.436, 5.792], [4.02, 5.754, 0.635], [7.666, 0.668, 1.472], [0.447, 10.034, 9.983], [2.856, 9.609, 5.858], [0.495, 0.455, 4.226], [9.609, 10.512, 2.985], [8.752, 5.515, 11.152], [7.028, 3.587, 1.127], [9.428, 10.218, 0.14], [0.574, 10.976, 1.406], [2.726, 9.237, 8.75], [3.597, 5.759, 3.364], [2.713, 10.493, 3.037], [4.519, 7.557, 10.02], [2.002, 4.503, 1.271], [10.281, 7.758, 10.631]], "Si": [[7.16, 2.002, 0.492], [10.202, 2.862, 2.698], [9.939, 6.011, 5.055], [1.05, 7.918, 3.247], [2.934, 8.252, 10.223], [3.001, 0.91, 10.763], [8.18, 0.18, 5.782], [1.435, 0.313, 2.771], [1.626, 2.925, 8.815], [1.253, 10.13, 8.467], [1.432, 3.807, 5.436], [5.679, 9.123, 2.117], [7.167, 3.826, 9.042], [2.502, 5.462, 11.14], [10.712, 2.777, 0.429], [0.889, 4.723, 7.48], [4.627, 7.108, 3.605], [10.396, 10.075, 1.555], [8.931, 7.182, 0.231], [8.247, 7.583, 4.723], [5.93, 10.194, 4.144], [6.062, 3.764, 2.532], [3.914, 3.108, 8.274], [7.146, 4.828, 11.14], [10.003, 9.304, 7.052], [3.881, 1.907, 2.862], [2.69, 9.025, 2.053], [3.708, 1.524, 5.167], [9.58, 4.977, 3.075], [8.943, 2.303, 5.27], [7.583, 9.065, 8.412], [7.095, 3.705, 5.359], [9.392, 3.496, 8.57], [7.734, 5.936, 8.0], [1.471, 10.566, 11.269], [7.763, 10.62, 0.345], [0.965, 1.031, 7.69], [6.511, 10.869, 9.612], [9.925, 5.331, 7.277], [1.321, 8.768, 5.867], [10.047, 1.308, 8.367], [5.351, 6.569, 11.251], [3.552, 4.817, 1.981], [1.279, 1.442, 5.444], [10.168, 4.698, 10.439], [10.149, 9.386, 10.102], [1.564, 2.874, 1.151], [6.902, 7.257, 2.921], [3.678, 3.693, 6.04], [8.364, 0.449, 3.014], [3.581, 10.519, 4.539], [10.628, 10.412, 4.406], [4.793, 6.944, 5.909], [6.952, 6.003, 5.804], [5.366, 7.241, 8.577], [0.172, 6.704, 9.951], [3.762, 9.437, 7.351], [5.938, 1.826, 8.571]]}}, "structure_relaxed_by_dft": {"cubic_cell_side_angstrom": 11.288, "positions_angstrom": {"H": [[4.51, 10.621, 7.48], [10.207, 5.754, 2.015], [1.995, 5.653, 7.88], [0.153, 6.926, 2.523], [4.962, 0.919, 5.896], [7.184, 6.404, 1.722], [8.134, 2.035, 10.675], [6.371, 3.345, 6.546], [7.313, 9.49, 1.155], [5.817, 7.661, 0.85], [8.092, 4.967, 2.898], [9.135, 7.576, 1.687], [7.691, 7.956, 11.136], [2.528, 2.653, 0.038], [0.065, 6.507, 4.953], [1.624, 7.241, 6.09], [1.931, 7.198, 4.08], [3.749, 5.898, 6.28], [5.214, 5.754, 8.34], [0.268, 7.096, 8.613], [3.308, 0.314, 9.124], [10.333, 2.648, 5.801], [4.317, 4.206, 9.123], [10.89, 8.729, 1.655], [5.277, 10.073, 1.064], [3.998, 1.312, 11.061], [6.532, 1.933, 4.01], [6.05, 5.185, 2.939], [1.206, 4.608, 4.354], [0.259, 2.834, 3.395], [2.355, 4.471, 10.181], [6.478, 1.489, 7.154], [10.417, 1.544, 11.123], [9.969, 0.67, 9.718], [7.317, 11.082, 6.872], [3.08, 5.515, 4.255], [4.768, 0.86, 2.129], [7.391, 9.144, 6.975], [5.825, 1.619, 11.233], [4.782, 4.318, 5.102], [9.51, 7.911, 6.663], [5.128, 10.427, 10.101], [6.106, 9.248, 5.295], [8.89, 0.757, 7.702]], "N": [[1.785, 6.929, 10.633], [7.281, 0.042, 4.313], [0.331, 8.967, 4.405], [6.471, 2.949, 3.962], [0.378, 9.186, 7.184], [2.659, 9.381, 0.288], [9.14, 1.868, 3.606], [2.192, 1.825, 2.351], [4.79, 8.021, 7.24], [7.087, 7.408, 8.786], [4.385, 3.385, 2.232], [4.155, 8.389, 2.574], [9.261, 9.482, 8.618], [9.642, 10.435, 5.804], [3.983, 5.714, 0.691], [7.668, 0.703, 1.489], [0.457, 10.008, 9.958], [2.836, 9.521, 5.828], [0.485, 0.439, 4.191], [9.609, 10.522, 2.968], [8.707, 5.551, 11.167], [6.973, 3.603, 1.128], [9.434, 10.264, 0.121], [0.586, 11.028, 1.348], [2.693, 9.115, 8.705], [3.623, 5.789, 3.447], [2.679, 10.506, 3.015], [4.501, 7.518, 10.06], [1.901, 4.614, 1.454], [10.237, 7.782, 10.646]], "Si": [[7.144, 2.021, 0.487], [10.216, 2.893, 2.759], [9.941, 6.072, 5.044], [1.023, 7.916, 3.158], [2.924, 8.247, 10.238], [2.76, 1.125, 10.26], [8.231, 0.189, 5.81], [1.419, 0.347, 2.731], [1.852, 2.636, 8.675], [1.229, 10.004, 8.422], [1.52, 3.745, 5.522], [5.702, 9.163, 2.159], [7.224, 3.821, 9.049], [2.428, 5.468, 11.267], [10.702, 2.813, 0.512], [0.939, 4.623, 7.608], [4.654, 7.138, 3.63], [10.415, 10.114, 1.531], [8.892, 7.218, 0.272], [8.28, 7.683, 4.703], [5.952, 10.224, 4.18], [6.039, 3.781, 2.564], [4.09, 3.06, 8.194], [7.108, 4.838, 11.143], [9.968, 9.25, 7.045], [3.876, 1.853, 2.782], [2.692, 9.053, 2.017], [3.812, 1.483, 5.12], [9.544, 4.999, 3.096], [8.976, 2.309, 5.303], [7.555, 9.073, 8.44], [7.169, 3.74, 5.355], [9.449, 3.504, 8.623], [7.776, 5.946, 7.995], [1.513, 10.666, 11.198], [7.775, 10.659, 0.353], [0.937, 0.858, 7.579], [6.474, 10.872, 9.648], [9.983, 5.287, 7.265], [1.297, 8.65, 5.821], [10.077, 1.306, 8.397], [5.301, 6.545, 0.025], [3.501, 4.832, 2.081], [1.33, 1.371, 5.399], [10.135, 4.709, 10.525], [10.143, 9.407, 10.097], [1.594, 2.94, 1.155], [6.918, 7.292, 2.902], [3.799, 3.651, 5.973], [8.374, 0.469, 3.027], [3.559, 10.428, 4.501], [10.633, 10.39, 4.389], [4.84, 6.88, 5.924], [7.035, 6.028, 5.772], [5.366, 7.19, 8.624], [0.153, 6.728, 10.031], [3.754, 9.356, 7.332], [6.06, 1.794, 8.53]]}}, "run_times": ["melt and quenches on learned NEPs in LAMMPS, and an anneal on PET-MAD-S 1.6, 6 runs (128 to 132 atoms): 3,506 to 6,059 s each on 4 vCPUs (Intel Xeon).", "r²SCAN+rVV10 relaxation in VASP, 6 runs (128 to 132 atoms): 527 to 978 s each on 16 vCPUs (AMD EPYC, Intel Xeon).", "r²SCAN response to a field in VASP, 4 runs (129 to 132 atoms): 1,289 to 2,078 s each on 16 vCPUs (AMD EPYC).", "r²SCAN+rVV10 force constants in VASP, 4 runs (129 to 132 atoms): 770 to 1,198 s each on 16 vCPUs (AMD EPYC).", "r²SCAN+rVV10 elastic constants in VASP, 6 runs (128 to 132 atoms): 694 to 1,306 s each on 16 vCPUs (AMD EPYC, Intel Xeon).", "HSE06 levels in VASP, 4 runs (129 to 132 atoms): 82 to 207 s each on 16 vCPUs (AMD EPYC, Intel Xeon).", "r²SCAN optical spectrum in VASP, 4 runs (129 to 132 atoms): 323 to 628 s each on 16 vCPUs (AMD EPYC, Intel Xeon)."]}